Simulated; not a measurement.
{"formula": "Sr2Pd6SnP", "space_group": "R-3m", "property": "optical response and colour of a metal", "method": {"name": "r²SCAN", "program": "dft", "known_error": "In our tests on 21 metals, its reflectance near 633 nm missed the measured one by 4 percentage points in the median, but by 19 to 28 in copper, TiN and AuAl₂, and in an earlier test by 38 in VN."}, "notes": ["The spectrum is that of independent particles, without local fields or spin–orbit coupling. The free electrons' damping isn't calculated, but taken as 0.1 eV. The transitions between bands are smeared by 0.1 eV, and their lifetimes, which would smooth peaks and dips, are left out.", "A reflectance is a flat surface's at normal incidence, and the colour is that of its mirror reflection in daylight. They and ε are means over polarisations. The film is free-standing and has that mean ε, and the sunlight is AM1.5G. The sphere is far smaller than the wavelength, and a value for a range is a mean over photon energy.", "The lowest plasmon is taken as the first energy at which ε₁ rises through zero with an ε₂ under 2, or under 5 if that zero is sharp. The strongest peak of energy loss can lie far higher. Over 8 eV ε₁ often grazes zero, so the plasmon can be many eV wide, and another zero could have counted. Its energy hasn't been tested against measurement."], "values": {"unscreened_plasma_energy_of_free_electrons_eV": 3.02, "least_unscreened_plasma_energy_over_polarisations_eV": 2.45, "polarisation_of_plasmon_and_onset": "across c", "lowest_plasmon_eV": 10.25, "interband_onset_eV": null, "reflectance_percent": {"450 nm": 47, "550 nm": 52, "633 nm": 53, "650 nm": 52}, "permittivity_at_633_nm": {"ε1": 0.46, "ε2": 18}, "interband_ε2": {"0.5 eV": 53, "0.75 eV": 38, "1 eV": 24, "1.25 eV": 14, "1.5 eV": 13, "2 eV": 17, "3 eV": 8.6, "5 eV": 3.9}, "colour_CIELAB": {"L*": 77, "a*": 1, "b*": 5, "C*": 5}, "sunlight_absorbed_by_an_opaque_piece_percent": 47, "daylight_through_a_10_nm_film_percent": 31, "width_of_hyperbolic_range_eV": 0.0, "absorption_of_a_small_sphere_in_water_um2_per_um3": {"400 to 700 nm": 22, "700 to 1350 nm": 7.9}, "mean_interband_ε2_from_800_to_2500_nm": 26}, "structure": {"cell": {"a": 6.394, "c": 18.202}, "sites": [["Sr", "6c", 0, 0, 0.2743], ["Pd", "18h", 0.1456, 0.8544, 0.1137], ["Sn", "3a", 0, 0, 0], ["P", "3b", 0, 0, 0.5]], "relaxed_in": "r²SCAN", "starting_structure": "a calculated one from the Alexandria database"}, "ground_state": {"method": "r²SCAN", "program": "dft", "energy_above_hull_meV_per_atom": 50, "magnetic_order": "none"}, "notes_on_the_results": {"notes": ["The free electrons' plasma energy is 3.02 eV (3.3 across c and 2.5 along c). The plasmon is given for light polarised across c, where the crystal conducts best. That polarisation's ε₁ first rises through zero at 1.39 eV, but with an ε₂ of 14 that is too damped to count as a plasmon. The lowest zero that is sharp, or has little loss, is the plasmon at 10.25 eV.", "Up to 8 eV, the mean ε₂ of the transitions between bands has local peaks of 18 at 1.9 eV and 4.7 at 6.0 eV. For light polarised across c, the ε₂ of the transitions between bands is already over 1 at 0.3 eV, the lowest energy that is looked at, so no onset is given. A clear window, in which it stays under 1 just above the plasmon, is looked for only where the plasmon lies under 5 eV.", "At 633 nm, by axis, ε is −3.2 + 17i across c and 7.7 + 21i along c. Depending on the polarisation, it reflects 55% across c and 50% along c, a contrast of 5 points.", "Between 0.5 and 5 eV, a small sphere of it in water absorbs with its most prominent peak at 4.96 eV, where its cross-section for each volume is 68 μm² per μm³ and ε is −0.15 + 4.1i for the polarisation that absorbs most. The sphere's plasmon needs ε₁ near −3.5 and a small ε₂.", "From 1.79 eV to 2.16 eV, ε₁ is negative for one polarisation and positive for another, and that is the widest of several such stretches. But to count as hyperbolic it has to be larger in size than ε₂ in both, and no such range is 0.05 eV wide. Within that stretch it comes nearest at 2.02 eV, where ε is −3.6 + 15i across c and 5.2 + 21i along c."]}, "run_times": {"this_property": ["r²SCAN single point with independent-particle optics (10 atoms, 320 k-points, 177 bands, k·p interpolation between the k-points): 83 s on 4 vCPUs (AMD EPYC)."]}}